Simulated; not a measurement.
{"formula": "ZrIr4Sn6", "space_group": "I-42m", "property": "optical response and colour of a metal", "method": {"name": "r²SCAN", "program": "dft", "known_error": "In our tests on 21 metals, its reflectance near 633 nm missed the measured one by 4 percentage points in the median, but by 19 to 28 in copper, TiN and AuAl₂, and in an earlier test by 38 in VN."}, "notes": ["The spectrum is that of independent particles, without local fields or spin–orbit coupling. The free electrons' damping isn't calculated, but taken as 0.1 eV. The transitions between bands are smeared by 0.1 eV, and their lifetimes, which would smooth peaks and dips, are left out.", "A reflectance is a flat surface's at normal incidence, and the colour is that of its mirror reflection in daylight. They and ε are means over polarisations. The film is free-standing and has that mean ε, and the sunlight is AM1.5G. The sphere is far smaller than the wavelength, and a value for a range is a mean over photon energy. The dip is the lowest clear local minimum from 390 to 750 nm, and its place is only rough.", "The lowest plasmon is taken as the first energy at which ε₁ rises through zero with an ε₂ under 2, or under 5 if that zero is sharp. The strongest peak of energy loss can lie far higher. Over 8 eV ε₁ often grazes zero, so the plasmon can be many eV wide, and another zero could have counted. Its energy hasn't been tested against measurement."], "structure": {"cell": {"a": 6.936, "c": 9.648}, "sites": [["Zr", "2a", 0, 0, 0], ["Ir", "8i", 0.1945, 0.1945, 0.4282], ["Sn", "4c", 0, 0.5, 0], ["Sn", "8i", 0.1523, 0.1523, 0.7098]], "relaxed_in": "r²SCAN", "starting_structure": "a guess, made by putting other elements into a known structure and scaling its cell"}, "values": {"unscreened_plasma_energy_of_free_electrons_eV": 2.88, "least_unscreened_plasma_energy_over_polarisations_eV": 2.37, "polarisation_of_plasmon_and_onset": "along c", "lowest_plasmon_eV": 15.96, "interband_onset_eV": null, "reflectance_percent": {"450 nm": 46, "550 nm": 42, "633 nm": 39, "650 nm": 40}, "permittivity_at_633_nm": {"ε1": 9.2, "ε2": 12}, "dip_in_reflectance": {"wavelength_nm": 600, "reflectance_percent": 38}, "interband_ε2": {"0.5 eV": 55, "0.75 eV": 23, "1 eV": 12, "1.25 eV": 13, "1.5 eV": 12, "2 eV": 11, "3 eV": 19, "5 eV": 13}, "colour_CIELAB": {"L*": 71, "a*": -3, "b*": -5, "C*": 6}, "sunlight_absorbed_by_an_opaque_piece_percent": 54, "daylight_through_a_10_nm_film_percent": 31, "width_of_hyperbolic_range_eV": 0.0, "absorption_of_a_small_sphere_in_water_um2_per_um3": {"400 to 700 nm": 9.3, "700 to 1350 nm": 6.2}, "mean_interband_ε2_from_800_to_2500_nm": 20}, "ground_state": {"method": "r²SCAN", "program": "dft", "energy_above_hull_meV_per_atom": 147, "magnetic_order": "none"}, "notes_on_the_results": {"notes": ["The free electrons' plasma energy is 2.88 eV (2.4 across c and 3.7 along c). The plasmon is given for light polarised along c, where the crystal conducts best. That polarisation's ε₁ first rises through zero at 1.45 eV, but with an ε₂ of 13 that is too damped to count as a plasmon. The lowest zero that is sharp, or has little loss, is the plasmon at 15.96 eV.", "Up to 8 eV, the mean ε₂ of the transitions between bands has a local peak of 19 at 3.0 eV. For light polarised along c, the ε₂ of the transitions between bands is already over 1 at 0.3 eV, the lowest energy that is looked at, so no onset is given. A clear window, in which it stays under 1 just above the plasmon, is looked for only where the plasmon lies under 5 eV.", "At 633 nm, depending on the polarisation, it reflects 42% across c and 33% along c, a contrast of 9 points.", "Between 0.5 and 5 eV, a small sphere of it in water absorbs with its most prominent peak at 1.92 eV, where its cross-section for each volume is 8.4 μm² per μm³ and ε is 6.2 + 8.7i for the polarisation that absorbs most. By 5 eV that cross-section has risen further, to 41. The sphere's plasmon needs ε₁ near −3.5 and a small ε₂.", "From 0.88 eV to 1.44 eV, ε₁ is negative for one polarisation and positive for another, and that is the widest of several such stretches. But to count as hyperbolic it has to be larger in size than ε₂ in both, and no such range is 0.05 eV wide. Within that stretch it comes nearest at 0.98 eV, where ε is 5.7 + 9.5i across c and −12 + 21i along c."]}, "run_times": {"this_property": ["r²SCAN single point with independent-particle optics (11 atoms, 7×7×7 k-mesh, 175 bands, k·p interpolation between the k-points): 2.1 min on 4 vCPUs (AMD EPYC)."]}}